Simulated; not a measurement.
{"formula": "BaSrSiO4", "space_group": "P2_12_12_1", "property": "large polarons", "method": {"name": "r²SCAN, by Fröhlich's model and Feynman's solution of it, from the band masses, the Born charges and the vibrations at Γ", "program": "dft", "known_error": "In our tests on six simple semiconductors and halides, the electrons' coupling lay within 20% of the value that follows from measurements in five (listed by Devreese, arXiv:cond-mat/0004497) and was half of it in CuCl (whose measured phonon we took from memory), and holes, edges of d or f bands and compounds of Pb, Bi or Po weren't tested."}, "notes": ["Masses are in electron masses, at the polar phonons' energy from each band edge, and α is the Fröhlich coupling. The model leaves out short-range forces, which can trap a carrier whatever its α.", "The remaining notes are on the crystal's structure and ground state.", "The gap in r²SCAN is typically 20 to 30% too narrow, by our tests."], "caution": "Some of these results are doubtful; see the notes after them.", "structure": {"cell": {"a": 5.754, "b": 7.335, "c": 9.818}, "sites": [["Ba", "4a", 0.0119, 0.0877, 0.4147], ["Sr", "4a", 0.0152, 0.2508, 0.8031], ["Si", "4a", 0.0152, 0.5261, 0.419], ["O", "4a", 0.0072, 0.4335, 0.5717], ["O", "4a", 0.0622, 0.7434, 0.4304], ["O", "4a", 0.228, 0.9759, 0.1593], ["O", "4a", 0.2345, 0.4371, 0.3357]], "relaxed_in": "r²SCAN", "starting_structure": "a guess, made by putting other elements into another crystal's structure, and relaxing or resizing it with learned potentials"}, "values": {"electron_frohlich_coupling": 2.8, "electron_polaron_binding_meV": 144, "electron_polaron_mass_m_e": 0.88, "hole_frohlich_coupling": 9.01, "hole_polaron_binding_meV": null, "hole_polaron_mass_m_e": null, "mean_longitudinal_polar_phonon_meV": 49}, "ground_state": {"method": "r²SCAN", "program": "dft", "energy_above_hull_meV_per_atom": 0, "magnetic_order": "none"}, "notes_on_the_results": {"notes": ["ε∞ is 3.24 and ε₀ is 13.1, and 1/ε∞ − 1/ε₀, as a mean over directions, is 0.232. The longitudinal polar modes that screen most lie between 36 and 121 meV. One mean stands for them only roughly.", "Electrons, at Γ: the conductivity mass is 0.49, and α uses ⟨√m⟩² = 0.49. Summed over the polar modes, α is 2.80, and with a mean phonon of 49 meV the length √(ħ/2mω) is 12.5 Å. The polaron is bound by 144 meV, and its mass is 0.88.", "Holes, at Γ: the conductivity mass is 4.5, and α uses ⟨√m⟩² = 5.0. Summed over the polar modes, α is 9.01, and with a mean phonon of 49 meV the length √(ħ/2mω) is 3.9 Å. The polaron is bound by 564 meV, and its mass is 510. With the band's anisotropy, the coupling is taken to add to the polaron's mass as α = 10.00 would in a round band. By direction and band, the masses run from about 2.4 to 8.7 or more, so one mass stands for them only roughly. The polaron's binding and mass count as no value, since so strongly coupled a carrier may well trap itself and hop, which a large polaron's model doesn't describe."]}, "run_times": {"this_property": ["r²SCAN DFPT Γ-point phonons, permittivity and Born charges with their ground state (28 atoms, 24 k-points, further k-points of its own for the field's response): 99 s on 16 vCPUs (Intel Xeon).", "r²SCAN single point with band energies (28 atoms, 24 k-points, bands at 56 k-points): 19 s on 16 vCPUs (AMD EPYC).", "Together these used 31 vCPU-minutes."]}}